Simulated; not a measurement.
{"formula": "ZnAlPSe", "space_group": "R3m", "property": "point defect", "of": {"defect": "Li on Zn's site"}, "method": {"name": "DD-RSH-CAM supercell at one k-point, with the atoms held where r²SCAN left them after a search in PBEsol, and corrected for its size", "program": "VASP 6.6.1, with our DFT code for the band gap and the permittivities, and pydefect 0.10.1 for the correction", "known_error": "Four deep acceptors' levels were 0.4 to 1.2 eV deeper than measured."}, "notes": ["Charges from +1 to −1 were calculated, in a supercell of 48 atoms whose images lie 10.4 Å apart. There, at one mean-value k-point, away from Γ, VASP relaxed eight defect structures with PBEsol, and then, with r²SCAN, the best at each charge that the defect held. A relaxation stops, often at its first step in the second functional, once it is predicted to gain under 4 meV more in the first or 8 meV in the second, and that gain is counted. One that runs out of steps may have up to 50 meV left. The size correction (after Kumagai and Oba) uses a static permittivity of 9.4 to 9.6 by axis.", "Only the nearest neighbours are listed, so longer bonds may be left out.", "The remaining notes are on the crystal's structure and ground state.", "The gap in r²SCAN is typically 20 to 30% too narrow, by our tests."], "structure": {"cell": {"a": 3.924, "c": 19.337}, "sites": [["Zn", "3a", 0, 0, 0], ["Al", "3a", 0, 0, 0.4908], ["P", "3a", 0, 0, 0.1207], ["Se", "3a", 0, 0, 0.617]], "relaxed_in": "r²SCAN", "starting_structure": "a calculated one, made by putting other elements into a structure from the Materials Project or the Crystallography Open Database and relaxing it with the learned potential PET-OMat"}, "values": {"host_band_gap_eV": 3.22, "stable_charges": [0, -1], "further_charges_may_be_stable": true, "transition_levels": [{"charges": "0/-1", "above_valence_band_eV": 0.62, "below_conduction_band_eV": 2.6}]}, "ground_state": {"method": "r²SCAN", "program": "our DFT code", "energy_above_hull_meV_per_atom": 9, "magnetic_order": "none"}, "notes_on_the_results": {"notes": ["VASP then ran DD-RSH-CAM on two of the defect's structures and on the perfect cell, with the atoms held. Those are the states that were stable in r²SCAN or might become so, and the hybrid hasn't tested any other charge. The valence-band top is the perfect cell's highest level, moved by r²SCAN's step from its k-point to the true top, and the gap of 3.2 eV is DD-RSH-CAM's by our DFT code. DD-RSH-CAM's share of exact exchange falls from 100% at short range to 15% at long range, which is the inverse of the crystal's electronic permittivity, and is half way between at 0.4 Å.", "As the Fermi level rises through the gap, the defect's charge goes from 0 to −1. (0/−1) lies 0.62 eV above the valence-band top and 2.60 eV below the conduction-band bottom. No positive state was found to be stable in the gap (but no starting structure put a second hole into the first one's distortion).", "Counting from the valence-band top, the study from r²SCAN's energies, in HSE06's gap of 2.9 eV, has (0/−1) at 0.62 eV. That puts (0/−1) 2.30 eV below HSE06's conduction-band bottom. That study's energy at a charge of 0 isn't plain r²SCAN's, whose self-interaction tends to spread a carrier. The trapped hole's energy is taken from its orbital, as calculated in the same structure without that carrier.", "At a charge of −1, it has 1 P at 2.40 Å and 3 Se at 2.45 Å, where Zn had 1 P at 2.33 Å and 3 Se at 2.46 Å. At a charge of 0, with one unpaired electron and 56% of the atoms' spin on one P, it has 3 Se at 2.42 Å and 1 P at 2.71 Å, where Zn had 1 P at 2.33 Å and 3 Se at 2.46 Å.", "With self-interaction taken out, the study in r²SCAN traps a hole 0.62 eV from the valence-band top, at a charge of 0. Methods can differ by half an eV or more on such a carrier, even on one structure."]}, "run_times": {"this_property": ["Our DFT code, r²SCAN DFPT permittivity and Born charges with their ground state (4 atoms, 196 k-points, further k-points of its own for the field's response): 23 s on 4 vCPUs (AMD EPYC).", "Our DFT code, RPA@r²SCAN dielectric matrix at one q-point with its ground state (4 atoms, 4 k-points, 772 empty bands, 150 eV screening cutoff): 8 s on 4 vCPUs (AMD EPYC).", "Our DFT code, DD-RSH-CAM single point (4 atoms, 108 k-points): 16 s on 16 vCPUs (AMD EPYC).", "Our DFT code, r²SCAN single point (4 atoms, 108 k-points): 4 s on 4 vCPUs (Intel Xeon 6975P-C).", "Our DFT code, HSE06 single point (4 atoms, 108 k-points): 13 s on 16 vCPUs (AMD EPYC).", "Our DFT code, r²SCAN single point with band energies (4 atoms, 256 k-points, bands at 4 k-points): 7 s on 4 vCPUs (AMD EPYC).", "Our DFT code, r²SCAN DFPT Γ-point phonons, permittivity and Born charges with their ground state (4 atoms, 196 k-points, further k-points of its own for the field's response): 34 s on 4 vCPUs (AMD EPYC).", "pydefect, finite-size charge corrections, 11 runs: 2 to 3 s each on 4 vCPUs (AMD EPYC), summing to 25 s.", "Its runs, timed or not, include those on the perfect crystal, and the semilocal search for the defect's structures."]}}